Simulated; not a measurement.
{"material": "HfO2 with Al on 6.25% of the cation sites and compensating vacancies on 1.56% of the O sites, as a (001) film at +1% biaxial strain", "series": ["Fluorite oxides with 2 Al on cation sites and 1 anion vacancy, in a cell of 32 formula units, as a (001) film at +1% strain: the host changes", "HfO2 with 2 Al on cation sites and 1 anion vacancy, in a cell of 32 formula units, as a (001) film: the strain changes", "HfO2 with 2 X on cation sites and 1 anion vacancy, in a cell of 32 formula units, as a (001) film at +1% strain: the element X changes"], "method": "Plane-wave PAW DFT in our DFT code, with static nuclei, in a neutral periodic cell of 32 formula units, Hf30Al2O63. Structures were searched with the learned potential PET-MAD, which also proposed the steps, and relaxed on r²SCAN+rVV10's forces at the k-point (¼, ¼, ¼). Values in r²SCAN, PBEsol and LDA are each relaxed again in that functional, on its own lattice, and HSE06's are single points on the r²SCAN+rVV10 structures. Energies, gaps and charges are taken on four k-points that include Γ, after a search for lower electronic states, which also tries spin in the main method, and in the others if the gap is narrow. A gap is between the last filled and the first empty level there, a defect's included. The smooth cutoff is centred at 570 eV, or 510 eV in HSE06. The film is a bulk cell with no surfaces, whose plane is held at this strain from the same composition's stress-free polar phase (positive is tensile). It can stretch and shear out of that plane. The polar phase's long axis is a, its polar and spacer layers alternate along b, and its polar axis is c. Space groups are those of the pure oxides. Each phase was tested for a plateau by relaxing its atoms further, towards 0.001 eV/Å, and then its cell if they moved, and any fall of over 0.5 meV per formula unit was kept. The cations are in one fixed quasi-random arrangement. Coordinations are Hoppe's effective ones, with their weighted bond lengths. PET-MAD tried each compensating vacancy or guest anion on each site in turn, separately in each stress-free phase. The search for the tetragonal phase leans against forms in which Hf and Zr lose their eighth bond, and of two searches for a sevenfold phase, one that keeps it whole is preferred to one that half collapses. Each rival phase is clamped to the same plane, in the lowest of the orientations that fit it best. The polar phase has the film's named orientation, and is listed again in its own lowest one, which is the fair match for its rivals. Lattices are in the first one's axes. The orientations that are tried follow the pure phase's shape and symmetry, so with dopants or vacancies an untried one can lie lower. The other methods keep the main one's orientations, which needn't be their lowest, as the functionals differ in how far they favour a denser one. A phase that wasn't found may last in an orientation that fits less well. Two cells' levels are lined up by the mean electrostatic potential at their O atoms. There is no vibrational, surface or interface energy.", "known_errors": ["The checks against measurements give mean differences, for r²SCAN+rVV10 unless another method is named. Our marks were set beforehand. A value's is in brackets, and changes between compositions or stresses have to be within 50% of their size, with 80% going the right way.", "The polar phase's lattice constants, against measured ones of HfO2 with Ce, Y or Zr and of ZrO2: 0.6% off on 16 values (mark 1%). This met our marks.", "The HSE06 gap, against a film of Hf0.5Zr0.5O2: 6% too high on 1 value (mark 10%). This met our marks.", "The tetragonal phase's energy over the monoclinic's at 0 K, against the heats of that change in hot HfO2 and ZrO2: 28% too high on 2 values (mark 30%); the change is 98% off. This missed our marks.", "Whether the dopants with which one lab found a high remanent polarisation (Y, La, Sr, Ba, Nd, Sm and Er) favour polar over monoclinic HfO2, at 6.25%, more than those with a low one (Al, Ga, In, Mg, Co and Ni): 42 of 42 pairs go the right way. This met our marks. The order within either group wasn't tested.", "Which way HfO2's phases move with more Y, Sr, Ba, Mg or Ce, against experiment: 5 of 6 go the right way. This met our marks. The wrong one is Mg's.", "Other dopants weren't checked, nor the effects of vacancies or strain.", "VASP's r²SCAN+rVV10 differs by 6% on 23 energies (of 36 meV per formula unit on average).", "In undoped crystals, on 33 energies (of 47 meV per formula unit on average), the differences from the RPA are 6% for r²SCAN+rVV10, 33% for r²SCAN, 13% for PBEsol, 35% for LDA and 50% for HSE06.", "A doped cell's stress-free phases are searched twice, the second time harder. So a lower form may remain.", "Another quasi-random arrangement of the dopants changed 84 energies between phases by 24% on average, and 28 meV per formula unit at most."], "doubts": ["Some of these results are doubtful; see the notes after them."], "energy_over_the_polar_phase_meV_per_formula_unit": {"monoclinic (P2₁/c)": {"r²SCAN+rVV10": -41.0, "r²SCAN": -59.1, "PBEsol": -55.5, "LDA": -43.6, "HSE06": -59.1, "methods_agree_on_the_sign": "yes"}, "antipolar orthorhombic (Pbca)": {"r²SCAN+rVV10": -0.7, "r²SCAN": 7.6, "PBEsol": 1.1, "LDA": -3.0, "HSE06": 12.8, "methods_agree_on_the_sign": "no"}, "tetragonal (P4₂/nmc)": {"r²SCAN+rVV10": 23.9, "r²SCAN": 22.6, "PBEsol": 24.4, "LDA": 23.3, "HSE06": 20.5, "methods_agree_on_the_sign": "yes"}, "best-oriented polar": {"r²SCAN+rVV10": -5.2, "r²SCAN": -5.2, "PBEsol": -4.8, "LDA": -4.9, "HSE06": -2.5, "methods_agree_on_the_sign": "yes"}}, "lowest_of_these": {"r²SCAN+rVV10": "monoclinic", "r²SCAN": "monoclinic", "PBEsol": "monoclinic", "LDA": "monoclinic", "HSE06": "monoclinic"}, "changes": {"from": "HfO2 with Al on 6.25% of the cation sites and compensating vacancies on 1.56% of the O sites, as a (001) film at 0% biaxial strain", "the monoclinic (P2₁/c) phase's energy over that of the polar phase in the film's named orientation, in meV per formula unit": {"r²SCAN+rVV10": -10.2, "r²SCAN": -15.3, "PBEsol": -9.0, "LDA": -6.4, "HSE06": -8.3, "methods_agree_on_the_sign": "yes"}, "the antipolar orthorhombic (Pbca) phase's energy over that of the polar phase in the film's named orientation, in meV per formula unit": {"r²SCAN+rVV10": 1.2, "r²SCAN": 2.2, "PBEsol": 0.5, "LDA": -0.8, "HSE06": 3.0, "methods_agree_on_the_sign": "too close to tell"}, "the tetragonal (P4₂/nmc) phase's energy over that of the polar phase in the film's named orientation, in meV per formula unit": {"r²SCAN+rVV10": -1.5, "r²SCAN": -1.7, "PBEsol": -1.3, "LDA": -0.6, "HSE06": -0.5, "methods_agree_on_the_sign": "too close to tell", "note": "In the other case the tetragonal cell has lost many of its eighth bonds."}, "the best-oriented polar phase's energy over that of the polar phase in the film's named orientation, in meV per formula unit": {"r²SCAN+rVV10": -5.2, "r²SCAN": -5.2, "PBEsol": -4.8, "LDA": -4.9, "HSE06": -2.5, "methods_agree_on_the_sign": "yes"}, "the polar phase's gap, in eV": {"r²SCAN+rVV10": -0.06, "r²SCAN": -0.06, "PBEsol": -0.04, "LDA": -0.04, "HSE06": -0.06, "methods_agree_on_the_sign": "yes"}, "the polar phase's last filled and first empty levels, in eV": {"HSE06": [-0.03, -0.09]}}, "phases": {"polar orthorhombic (Pca2₁)": {"search": "PET-MAD relaxed 17 starts, of which 17 kept this phase, and r²SCAN+rVV10 refined 1.", "r²SCAN+rVV10": {"a_b_c_A": [5.275, 5.048, 5.006], "angles_deg": [90.4, 90.0, 90.0], "volume_per_cation_site_A3": 33.32, "by_element": {"Al": {"coordination": 4.9, "bond_A": 1.899, "bader_charge_e": 2.59}, "Hf": {"coordination": 6.5, "bond_A": 2.128, "bader_charge_e": 2.73}, "O": {"coordination": 3.3, "bond_A": 2.111, "bader_charge_e": -1.38}}, "mean_anion_shifts_from_fluorite_A": {"tetragonal_along_a": 0.367, "polar_along_c": 0.229, "antipolar_along_c": 0.25}, "mean_stress_in_the_plane_GPa": 4.2, "rms_shift_from_the_pure_phase_A": 0.16}, "r²SCAN": {"a_b_c_A": [5.296, 5.06, 5.02], "angles_deg": [90.4, 90.0, 90.0]}, "PBEsol": {"a_b_c_A": [5.271, 5.048, 5.003], "angles_deg": [90.5, 90.1, 90.0]}, "LDA": {"a_b_c_A": [5.218, 5.008, 4.957], "angles_deg": [90.4, 90.2, 90.0]}, "gap_eV": {"r²SCAN+rVV10": 4.2, "r²SCAN": 4.24, "PBEsol": 3.74, "LDA": 3.72, "HSE06": 5.34}, "lowest_sites_found": [{"what": "anion vacancy", "bonded_sites": ["Al", "Hf", "Hf"], "nearest_dopant_A": 2.1}]}, "monoclinic (P2₁/c)": {"search": "PET-MAD relaxed 22 starts, of which 22 kept this phase, and r²SCAN+rVV10 refined 4.", "r²SCAN+rVV10": {"a_b_c_A": [5.275, 5.048, 5.137], "angles_deg": [90.2, 99.4, 90.0], "volume_per_cation_site_A3": 33.73, "by_element": {"Al": {"coordination": 5.2, "bond_A": 1.915, "bader_charge_e": 2.59}, "Hf": {"coordination": 6.6, "bond_A": 2.111, "bader_charge_e": 2.72}, "O": {"coordination": 3.3, "bond_A": 2.099, "bader_charge_e": -1.38}}, "mean_stress_in_the_plane_GPa": -3.7}, "r²SCAN": {"a_b_c_A": [5.296, 5.06, 5.148], "angles_deg": [90.2, 99.5, 90.0]}, "PBEsol": {"a_b_c_A": [5.271, 5.048, 5.138], "angles_deg": [90.2, 99.7, 90.0]}, "LDA": {"a_b_c_A": [5.218, 5.008, 5.094], "angles_deg": [90.2, 99.7, 90.0]}, "gap_eV": {"r²SCAN+rVV10": 4.5, "r²SCAN": 4.57, "PBEsol": 3.97, "LDA": 3.9, "HSE06": 5.66}, "last_filled_and_first_empty_levels'_shifts_from_the_polar_phase_eV": {"HSE06": [0.15, 0.47]}, "lowest_sites_found": [{"what": "anion vacancy", "bonded_sites": ["Al", "Hf", "Hf"], "nearest_dopant_A": 2.1}]}, "antipolar orthorhombic (Pbca)": {"search": "PET-MAD relaxed 18 starts, of which 18 kept this phase, and r²SCAN+rVV10 refined 2.", "r²SCAN+rVV10": {"a_b_c_A": [5.275, 5.048, 4.937], "angles_deg": [90.4, 90.2, 90.0], "volume_per_cation_site_A3": 32.86, "by_element": {"Al": {"coordination": 5.4, "bond_A": 1.956, "bader_charge_e": 2.6}, "Hf": {"coordination": 6.7, "bond_A": 2.133, "bader_charge_e": 2.73}, "O": {"coordination": 3.4, "bond_A": 2.119, "bader_charge_e": -1.38}}, "mean_stress_in_the_plane_GPa": 4.4}, "r²SCAN": {"a_b_c_A": [5.296, 5.06, 4.951], "angles_deg": [90.5, 90.2, 90.0]}, "PBEsol": {"a_b_c_A": [5.271, 5.048, 4.938], "angles_deg": [90.4, 90.2, 90.0]}, "LDA": {"a_b_c_A": [5.218, 5.008, 4.896], "angles_deg": [90.4, 90.2, 90.0]}, "gap_eV": {"r²SCAN+rVV10": 4.24, "r²SCAN": 4.34, "PBEsol": 3.78, "LDA": 3.72, "HSE06": 5.36}, "last_filled_and_first_empty_levels'_shifts_from_the_polar_phase_eV": {"HSE06": [0.06, 0.08]}, "lowest_sites_found": [{"what": "anion vacancy", "bonded_sites": ["Al", "Hf", "Hf", "Hf"], "nearest_dopant_A": 2.2}]}, "tetragonal (P4₂/nmc)": {"search": "PET-MAD relaxed 17 starts, of which 17 kept this phase, and r²SCAN+rVV10 refined 1.", "r²SCAN+rVV10": {"a_b_c_A": [5.275, 5.048, 5.024], "angles_deg": [89.8, 89.0, 90.0], "volume_per_cation_site_A3": 33.44, "by_element": {"Al": {"coordination": 4.0, "bond_A": 1.795, "bader_charge_e": 2.58}, "Hf": {"coordination": 6.3, "bond_A": 2.126, "bader_charge_e": 2.73}, "O": {"coordination": 3.1, "bond_A": 2.099, "bader_charge_e": -1.38}}, "mean_stress_in_the_plane_GPa": 3.7, "rms_shift_from_the_pure_phase_A": 0.31, "share_of_Hf_and_Zr_with_eight_bonds_of_those_that_vacancies_allow": 0.46}, "r²SCAN": {"a_b_c_A": [5.296, 5.06, 5.036], "angles_deg": [89.8, 88.9, 90.0]}, "PBEsol": {"a_b_c_A": [5.271, 5.048, 5.023], "angles_deg": [89.8, 89.0, 90.0]}, "LDA": {"a_b_c_A": [5.218, 5.008, 4.979], "angles_deg": [89.9, 89.0, 90.0]}, "gap_eV": {"r²SCAN+rVV10": 4.75, "r²SCAN": 4.8, "PBEsol": 4.19, "LDA": 4.14, "HSE06": 5.91}, "last_filled_and_first_empty_levels'_shifts_from_the_polar_phase_eV": {"HSE06": [-0.08, 0.49]}, "lowest_sites_found": [{"what": "anion vacancy", "bonded_sites": ["Al", "Hf", "Hf", "Hf"], "nearest_dopant_A": 2.1}]}, "non-polar orthorhombic (Pbcn)": {"search": "PET-MAD relaxed 19 starts, of which 16 kept this phase, and r²SCAN+rVV10 refined 1.", "not_found": "In r²SCAN+rVV10 it relaxed to a structure nearer to the monoclinic phase. It ended 0.13 Å rms from the pure monoclinic phase, with 0 atoms over 0.7 Å from its sites, and 15% of the way to the Pbcn phase. That end lies at -1.4 meV per formula unit from the polar phase."}, "best-oriented polar": {"search": "PET-MAD relaxed 18 starts, of which 18 kept this phase, and r²SCAN+rVV10 refined 2.", "r²SCAN+rVV10": {"a_b_c_A": [5.275, 5.048, 4.976], "angles_deg": [90.5, 89.9, 90.0], "volume_per_cation_site_A3": 33.13, "by_element": {"Al": {"coordination": 5.0, "bond_A": 1.903, "bader_charge_e": 2.59}, "Hf": {"coordination": 6.5, "bond_A": 2.125, "bader_charge_e": 2.73}, "O": {"coordination": 3.3, "bond_A": 2.109, "bader_charge_e": -1.38}}, "mean_stress_in_the_plane_GPa": 2.3}, "r²SCAN": {"a_b_c_A": [5.296, 5.06, 4.99], "angles_deg": [90.5, 89.9, 90.0]}, "PBEsol": {"a_b_c_A": [5.271, 5.048, 4.976], "angles_deg": [90.6, 89.9, 90.0]}, "LDA": {"a_b_c_A": [5.218, 5.008, 4.932], "angles_deg": [90.6, 89.9, 90.0]}, "gap_eV": {"r²SCAN+rVV10": 4.22, "r²SCAN": 4.27, "PBEsol": 3.75, "LDA": 3.73, "HSE06": 5.36}, "last_filled_and_first_empty_levels'_shifts_from_the_polar_phase_eV": {"HSE06": [-0.01, 0.01]}}}, "r²SCAN+rVV10_structure_of_the_polar_phase": {"cell_A": [[10.55, 0.0, 0.0], [0.0, 10.097, 0.0], [-0.007, -0.075, 10.011]], "fractional_positions": {"Al": "0.0006 0.0007 0.0086; 0.2182 0.4959 0.2697", "Hf": "0.0144 0.0066 0.4986; 0.9873 0.2379 0.2434; 0.9825 0.2337 0.7584; 0.0247 0.5070 0.0060; 0.0122 0.5033 0.5022; 0.9957 0.7463 0.2490; 0.9832 0.7458 0.7501; 0.2341 0.0104 0.2432; 0.2367 0.0141 0.7423; 0.2690 0.2578 0.0180; 0.2652 0.2432 0.4974; 0.2316 0.5084 0.7455; 0.2757 0.7245 0.0142; 0.2607 0.7348 0.4893; 0.5094 0.0090 0.9986; 0.5145 0.0085 0.4963; 0.4872 0.2498 0.2521; 0.4807 0.2465 0.7506; 0.5262 0.5108 0.9947; 0.5142 0.5082 0.4959; 0.4896 0.7441 0.2521; 0.4770 0.7430 0.7437; 0.7354 0.0084 0.2444; 0.7286 0.0079 0.7483; 0.7637 0.2441 0.9995; 0.7676 0.2410 0.4985; 0.7409 0.5071 0.2498; 0.7359 0.5115 0.7450; 0.7723 0.7477 0.9981; 0.7649 0.7420 0.4966", "O": "0.1389 0.1477 0.1261; 0.1143 0.1392 0.3757; 0.1366 0.1465 0.6286; 0.0933 0.0846 0.8783; 0.0737 0.4047 0.1815; 0.1821 0.4072 0.4293; 0.0648 0.4063 0.6817; 0.1829 0.4058 0.9205; 0.1591 0.6218 0.1370; 0.1100 0.6342 0.3758; 0.1326 0.6420 0.6257; 0.1199 0.6573 0.8839; 0.0830 0.8968 0.1349; 0.1724 0.8967 0.4049; 0.0727 0.9043 0.6695; 0.3892 0.1167 0.1271; 0.3633 0.1036 0.3745; 0.3835 0.1061 0.6259; 0.3474 0.1182 0.8781; 0.3195 0.3600 0.1886; 0.4353 0.3360 0.4340; 0.3171 0.3440 0.6755; 0.4360 0.3445 0.9319; 0.4117 0.6259 0.1099; 0.3552 0.5996 0.3586; 0.3819 0.6077 0.6164; 0.3675 0.6034 0.8694; 0.3261 0.8493 0.1719; 0.4285 0.8380 0.4276; 0.3116 0.8424 0.6687; 0.4019 0.8583 0.9123; 0.6376 0.1433 0.1226; 0.6151 0.1429 0.3723; 0.6335 0.1442 0.6230; 0.6005 0.1401 0.8738; 0.5740 0.4095 0.1747; 0.6825 0.4077 0.4271; 0.5664 0.4121 0.6786; 0.6892 0.4109 0.9222; 0.6533 0.6405 0.1224; 0.6145 0.6404 0.3719; 0.6324 0.6447 0.6203; 0.6149 0.6505 0.8708; 0.5703 0.9070 0.1708; 0.6783 0.9063 0.4215; 0.5631 0.9082 0.6737; 0.6747 0.9077 0.9258; 0.8919 0.0991 0.1125; 0.8650 0.1048 0.3691; 0.8860 0.1048 0.6212; 0.8439 0.1223 0.8639; 0.8223 0.3391 0.1772; 0.9324 0.3384 0.4245; 0.8206 0.3424 0.6760; 0.9405 0.3381 0.9349; 0.9014 0.6129 0.1255; 0.8650 0.6077 0.3744; 0.8830 0.6086 0.6240; 0.8681 0.6102 0.8749; 0.8258 0.8438 0.1768; 0.9306 0.8432 0.4225; 0.8170 0.8429 0.6740; 0.9331 0.8583 0.9210"}}, "notes_on_the_results": {"doubts": ["The cell that is listed as tetragonal is so only on average. It has distorted with the cell's own period, and only 46% of the Hf and Zr that could have eight bonds keep them. An undistorted tetragonal phase would lie higher."]}, "run_times": ["one phase's search with PET-MAD, and its r²SCAN+rVV10 relaxations in our DFT code, 10 runs (95 atoms): 638 to 3,244 s each on 4 vCPUs (AMD EPYC).", "tighter r²SCAN+rVV10 relaxations of the phases in our DFT code, 6 runs (95 atoms): 62 to 130 s each on 8 vCPUs (AMD EPYC, AMD EPYC 9755, Intel Xeon).", "one phase's r²SCAN+rVV10 relaxations in our DFT code as a clamped film, with starts and steps from PET-MAD, 6 runs (95 atoms): 154 to 386 s each on 8 vCPUs (AMD EPYC, Intel Xeon).", "r²SCAN+rVV10 single points in our DFT code, with a search for lower electronic states and Bader charges (95 atoms): 1,388 s on 8 vCPUs (AMD EPYC).", "the phases, bands and saddle relaxed again in r²SCAN, in our DFT code, with steps from PET-MAD (95 atoms): 1,642 s on 8 vCPUs (AMD EPYC).", "tighter r²SCAN relaxations of the phases in our DFT code (95 atoms): 954 s on 8 vCPUs (Intel Xeon).", "r²SCAN single points in our DFT code, with a search for lower electronic states (95 atoms): 1,201 s on 8 vCPUs (AMD EPYC 9755).", "the phases, bands and saddle relaxed again in PBEsol, in our DFT code, with steps from PET-MAD (95 atoms): 3,800 s on 8 vCPUs (Intel Xeon).", "tighter PBEsol relaxations of the phases in our DFT code (95 atoms): 224 s on 8 vCPUs (AMD EPYC).", "PBEsol single points in our DFT code, with a search for lower electronic states (95 atoms): 181 s on 8 vCPUs (AMD EPYC).", "the phases, bands and saddle relaxed again in LDA, in our DFT code, with steps from PET-MAD (95 atoms): 2,485 s on 8 vCPUs (AMD EPYC).", "tighter LDA relaxations of the phases in our DFT code (95 atoms): 195 s on 8 vCPUs (AMD EPYC).", "LDA single points in our DFT code, with a search for lower electronic states (95 atoms): 262 s on 8 vCPUs (Intel Xeon).", "HSE06 single points in our DFT code, with a search for lower electronic states (95 atoms): 2,471 s on 16 vCPUs (AMD EPYC).", "HSE06 single points in our DFT code, with a search for lower electronic states (95 atoms): 14 s on one H100."]}